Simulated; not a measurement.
{"formula": "Rh2ZnAl", "space_group": "Pmma", "property": "orbital make-up of the electronic states", "method": {"name": "r²SCAN, with Löwdin's projections of the states", "program": "our DFT code", "known_error": "In our tests on 61 crystals, our DFT code and VASP agreed within 0.05 eV on a centre and 1 point on a share nine times in ten, but another choice of orbitals often changes a share by 10 to 60% of itself, and typically moves a centre by 0.1 eV, or by 0.3 for an early metal's d and 0.7 for a metal's p."}, "notes": ["Our DFT code projects the states on free atoms' orbitals, made orthogonal by Löwdin's method, and our own script averages over energy, so counts and shares are approximate.", "A shell's centre is the mean energy of the middle 80% of its filled states, over all its element's atoms, and its marks are the means around their 10% and 90% points. Its count includes its share of the bonds, so a formally empty shell has one too.", "In our tests against measurement (in arXiv:1505.05245 and arXiv:2007.11150), r²SCAN put the d states of Zn and Cd 1.6 to 3.2 eV too high.", "Energies are from the Fermi level, and states are counted down to −12 eV, or −17 for Zn 3d and Al 3p. A shell may have gaps between its marks, so its centre is a mean and needn't be a level. Weight in a distant band can pull a mark far out, and the centre too.", "Densities of states are of both spins, and are converged to about 5%, except beside narrow peaks and in dips. Those at the Fermi level are averaged over about 0.1 eV, so beside a steep edge they take in its tail.", "The rest of the states lies in shells that aren't named, such as most elements' outer s, or in no orbital, as between the atoms. Most metals' empty p shells aren't projected on, so their neighbours' counts and shares take in part of that weight."], "values": {"filled_shells": {"Rh 4d": {"electrons_per_atom": 8.6, "centre_eV": -2.5, "lower_mark_eV": -5.1, "upper_mark_eV": -0.9}, "Zn 3d": {"electrons_per_atom": 10.0, "centre_eV": -6.93, "lower_mark_eV": -7.3, "upper_mark_eV": -5.9}, "Al 3p": {"electrons_per_atom": 2.1, "centre_eV": -4.09, "lower_mark_eV": -7.3, "upper_mark_eV": -1.1}}, "states_at_the_fermi_level_per_eV_per_atom": 0.28, "mean_states_per_eV_per_atom_in_ranges_from_the_fermi_level": {"−1.5 to 0 eV": 0.89, "−0.3 to 0 eV": 0.31, "0 to 0.3 eV": 0.25, "0 to 1.5 eV": 0.24}, "shares_at_the_fermi_level_percent": {"Rh 4d": 72, "Al 3p": 11, "Zn 3d": 2, "the rest": 15}, "states_at_the_fermi_level_per_eV_per_atom_of_its_element": {"Rh 4d": 0.4, "Zn 3d": 0.017, "Al 3p": 0.13}}, "structure": {"cell": {"a": 4.22, "b": 2.976, "c": 8.418}, "sites": [["Rh", "2e", 0.25, 0, 0.1206], ["Rh", "2e", 0.25, 0, 0.6317], ["Zn", "2f", 0.25, 0.5, 0.3783], ["Al", "2f", 0.25, 0.5, 0.8736]], "relaxed_in": "r²SCAN", "starting_structure": "a calculated one from the Alexandria database"}, "ground_state": {"method": "r²SCAN", "program": "our DFT code", "energy_above_hull_meV_per_atom": 6, "magnetic_order": "none"}, "notes_on_the_results": {"notes": ["Within 1.5 eV of the Fermi level the density of states, per eV and atom and averaged over about 0.1 eV, is highest (1.58) at −1.45 eV. Within 1.5 eV of the Fermi level it is lowest (0.14) at +0.60 eV.", "The remaining notes are on the crystal's structure and ground state.", "The crystal lies 6 meV per atom above another structure of this formula, one from OQMD in space group P4/mmm."]}, "run_times": {"this_property": ["Our DFT code, r²SCAN single point with density of states (8 atoms, 540 k-points, 2,816-point k-mesh for the density of states): 13 s on 16 vCPUs (AMD EPYC)."]}}